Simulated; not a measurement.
{"formula": "TcP2O7", "space_group": "P2_1", "property": "refractive index and optical absorption", "method": {"name": "r²SCAN by independent particles, moved to HSE06's gap, without excitons, local fields, phonons or spin–orbit coupling", "program": "dft", "known_error": "We have no test on magnets, and in our tests on 54 other crystals with direct gaps over 1.2 eV, it missed the refractive index measured below the gap by 3% on average."}, "notes": ["In a magnet one shift for all transitions is crude, and those within an ion's own shell, which colour many such crystals, are missing.", "The onsets share the error of HSE06's gap. In our one test on a magnet of a 4d or 5d metal HSE06's gap was about 2 eV wider than the measured one, and in 44 magnetic insulators of 3d metals it missed by 0.7 eV on average.", "The remaining notes are on the crystal's structure and ground state.", "r²SCAN can choose the wrong magnetic order, or give one to a crystal that really has none."], "caution": "The crystal's structure or ground state is in some doubt; see the notes after the results.", "values": {"refractive_index_at_long_wavelengths": 1.77, "electronic_permittivity": 3.15, "refractive_index_at_589_nm": 1.81, "refractive_index_at_589_nm_by_polarisation": {"at 30° from c": 1.77, "along b": 1.82, "at 13° from a": 1.84}, "birefringence_at_long_wavelengths": 0.06, "birefringence_at_589_nm": 0.068, "abbe_number": 26, "onset_of_direct_absorption_at_1_per_μm_eV": 3.74, "onset_above_band_gap_eV": 0.14, "onset_of_direct_absorption_at_10_per_μm_eV": 3.94, "direct_absorption_at_589_nm_per_μm": 0, "efficiency_of_an_ideal_solar_cell_0.5_μm_thick_by_direct_absorption_percent": 0.5}, "structure": {"cell": {"a": 4.862, "b": 8.048, "c": 7.046, "beta": 106.9}, "sites": [["Tc", "2a", 0.2176, 0, 0.2282], ["P", "2a", 0.2255, 0.7348, 0.6068], ["P", "2a", 0.3949, 0.3145, 0.0072], ["O", "2a", 0.0421, 0.1902, 0.3345], ["O", "2a", 0.141, 0.8379, 0.4202], ["O", "2a", 0.1661, 0.4477, 0.9591], ["O", "2a", 0.2757, 0.14, 0.0113], ["O", "2a", 0.4109, 0.8155, 0.1273], ["O", "2a", 0.4054, 0.5817, 0.595], ["O", "2a", 0.4164, 0.8573, 0.7721]], "relaxed_in": "r²SCAN", "starting_structure": "a guess, made by putting other elements into another crystal's structure, and relaxing or resizing it with learned potentials"}, "ground_state": {"method": "r²SCAN", "program": "dft", "energy_above_hull_meV_per_atom": 0, "magnetic_order": "antiferromagnetic"}, "notes_on_the_results": {"notes": ["Every transition is moved up by 1.41 eV, which makes the least direct gap 3.65 eV, as in HSE06. The band gap in HSE06 is 3.60 eV, and without phonons nothing is absorbed between the two.", "The transition across r²SCAN's least direct gap is forbidden or nearly so: its Kane energy 2|p|²/m is under 0.01 eV. No transition at that point up to 3.0 eV higher has a mean Kane energy of 1 eV.", "The polarisations' onsets lie close together: their spread, from where one reaches 1 per μm to where all do, is 0.02 eV.", "Up to 11 eV, the mean ε₂, smoothed by 0.1 eV, has peaks of 1.2 at 4.0 eV, 2.5 at 5.8 eV and 2.1 at 7.9 eV.", "The remaining notes are on the crystal's structure and ground state.", "Without a U, the gap in r²SCAN of a compound with moments on an open d shell can be several times too narrow."]}, "run_times": {"this_property": ["HSE06 single point with band energies (40 atoms, 20 k-points, bands at 6 k-points, spin-polarised): 95 s on 32 vCPUs (Intel Xeon).", "r²SCAN single point with independent-particle optics (40 atoms, 72 k-points, 269 bands, k·p interpolation between the k-points, spin-polarised): 6.5 min on 16 vCPUs (Intel Xeon).", "r²SCAN single point with independent-particle optics (40 atoms, 72 k-points, 1 k-point for the optics, 76 empty bands, spin-polarised): 4.0 min on 16 vCPUs (Intel Xeon).", "Together these used 3.6 vCPU-hours."]}}